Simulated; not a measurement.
{"formula": "V2Ru5SiB2", "space_group": "P4/mbm", "property": "magnetic ground state among collinear orders", "method": {"name": "r²SCAN", "program": "dft", "known_error": "On metals of V to Ni other than oxides and halides in our tests, it told rightly whether a magnet has a net moment or is an antiferromagnet in 82 of 96, made strong magnets' net moments 14% too large on average, and gave moments to 13 of 22 that have no magnetic order. Its competing phases and elements may have used any of our builds. Put on one zero, their energies agreed within 0.13 meV per atom in nine of ten, but about one magnetic run in fifty ended in another state."}, "notes": ["The moments are spins alone, and a site's is that within a sphere whose radius is about 0.4 of its atom's shortest bond.", "A label such as Ru1 counts that element's sites, in the structure's order.", "The polarisation is averaged over about 0.1 eV.", "Moments that are too large can reverse the polarisation's sign, as they do in iron.", "In our tests r²SCAN made most magnetic metals' net moments too large, a few by over half. A weak moment can be several times too large, and even a large one may not be real."], "caution": "Some of these results are doubtful; see the notes after them.", "values": {"magnetic_order": "ferromagnetic", "kind_of_order_is_decided_in_this_method": false, "net_moment_μB_per_formula_unit": 0.93, "magnetisation_T": 0.091, "site_moments_μB": {"V": 0.74, "Ru1": -0.09, "Ru2": -0.12}, "spin_polarisation_at_fermi_level_percent": 39, "list_of_orders": [{"order": "spins opposed in all of the V–V pairs at 4.52 Å, half at 4.73 Å and all at 6.68 Å", "energy_meV_per_magnetic_atom": -1.0}, {"order": "spins opposed in all of the V–V pairs at 4.52 Å, half at 4.73 Å and none at 6.68 Å", "energy_meV_per_magnetic_atom": -0.3}, {"order": "parallel spins", "energy_meV_per_magnetic_atom": 0}, {"order": "spins opposed in half of the V–V pairs at 4.52 Å, half at 4.73 Å and half at 6.68 Å", "energy_meV_per_magnetic_atom": 1.3}]}, "structure": {"cell": {"a": 9.068, "c": 2.882}, "sites": [["V", "4g", 0.1764, 0.6764, 0], ["Ru", "2c", 0, 0.5, 0.5], ["Ru", "8j", 0.0707, 0.2093, 0.5], ["Si", "2a", 0, 0, 0], ["B", "4g", 0.3743, 0.8743, 0]], "relaxed_in": "r²SCAN", "starting_structure": "a calculated one from the Alexandria database"}, "ground_state": {"method": "r²SCAN", "program": "dft", "energy_above_hull_meV_per_atom": 0}, "notes_on_the_results": {"notes": ["By their coarse meshes of k-points, the list's energies can be several meV off.", "The magnetic order is undecided, since the lowest states are too close to rank with confidence. One of them has opposed spins and no net moment, and the values are for another.", "This is the lowest state found from 12 collinear starts. The list's distances and energies, per V, are from rougher runs with fewer k-points, on the structure relaxed from parallel spins. With the two compared states relaxed and with the full k-points, the best other state lies 0.4 meV per V higher. The list leaves out further states, from +3.0 up."]}}